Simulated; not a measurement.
{"formula": "Cs2PaBr2Cl4", "space_group": "C2/m", "property": "electric field gradients and quadrupole couplings", "method": {"name": "r²SCAN+rVV10", "program": "dft", "known_error": "In our tests on 74 crystals, none a known magnet or with a U, 83 quadrupole couplings lay typically 10% from the measured ones, but small ones can be far off, and in four salts with nearly degenerate d orbitals Fe's Mössbauer splittings were mostly 1.6 to 3 times too large."}, "notes": ["The gradients are for atoms at rest. Vzz is the tensor's principal value of largest size. A coupling is the size of eQVzz/h, for the isotope's tabulated quadrupole moment Q (Stone, IAEA, INDC(NDS)-0833, 2021).", "Spin–orbit coupling is left out, which can move the gradients at and beside Pa. In our tests it moved some heavy elements' by next to nothing, and Bi's in Bi₂Se₃ by over half.", "The gradients are those of the magnetic state, whose order, uneven filling of the orbitals or slight distortion can give a site a gradient or an asymmetry that the structure's symmetry forbids. Where it makes a site's atoms differ, the largest is given. An NQR line leaves out the hyperfine field of that order, which would split it.", "The remaining notes are on the crystal's structure and ground state.", "Few compounds of Pa have been made, so a missing competing phase is likelier than usual.", "A partly filled 5f shell has several states in r²SCAN, and a calculation can end in one that is up to 0.1 eV per atom above the lowest, with another gap and another ranking of the magnetic orders.", "r²SCAN puts the filled 5f levels of protactinium too high and the empty ones too low, so the real gap may be much wider than r²SCAN's, as it was by 1.5 to 2 eV in our tests of three dioxides.", "With spin–orbit coupling a gap in r²SCAN+rVV10 is usually too narrow, so it needn't be nearer the real one than the gap without.", "r²SCAN+rVV10 can choose the wrong magnetic order, or give one to a crystal that really has none."], "caution": "The crystal's structure or ground state is in some doubt; see the notes after the results.", "structure": {"cell": {"a": 13.281, "b": 7.53, "c": 6.087, "beta": 91.32}, "sites": [["Cs", "4i", 0.3394, 0, 0.262], ["Pa", "2a", 0, 0, 0], ["Br", "4i", 0.1759, 0, 0.753], ["Cl", "8j", 0.0815, 0.254, 0.2442]], "relaxed_in": "r²SCAN+rVV10", "starting_structure": "a calculated one from the Alexandria database"}, "values": {"sites": {"Cs": {"Vzz_1e21_V_per_m2": 1.3, "asymmetry": 0.43, "isotope": "133Cs", "quadrupole_coupling_size_MHz": 0.108, "highest_NQR_line_MHz": 0.023}, "Pa": {"Vzz_1e21_V_per_m2": null}, "Br": {"Vzz_1e21_V_per_m2": 7.13, "asymmetry": 0.47, "isotope": "79Br", "quadrupole_coupling_size_MHz": 53.2, "highest_NQR_line_MHz": 27.6}, "Cl": {"Vzz_1e21_V_per_m2": 2.65, "asymmetry": 0.57, "Vzz_axis": "towards a neighbouring Pa", "isotope": "35Cl", "quadrupole_coupling_size_MHz": 5.24, "highest_NQR_line_MHz": 2.76}}}, "ground_state": {"method": "r²SCAN+rVV10", "program": "dft", "energy_above_hull_meV_per_atom": 3, "magnetic_order": "ferromagnetic", "kind_of_order_is_decided_in_this_method": false}, "notes_on_the_results": {"notes": ["In 10²¹ V/m², Vzz comes out as +14.3 (asymmetry 0.67) at Pa. That isn't given as a value, since the f shell may be partly filled, and this calculation can't be relied on for which of its orbitals are filled.", "By Löwdin's projections, Cl's p orbital along the axis of Vzz holds 1.73 electrons, and the two across it 1.81 each on average. These counts move charge from anions to cations, so they compare only between sites with like neighbours, and to about 0.03 electron. In our tests an imbalance of under 0.2 electron followed the gradient poorly.", "The remaining notes are on the crystal's structure and ground state.", "The ground state's moments on protactinium are the spins alone, without the orbital moments that spin–orbit coupling brings. The real moments on protactinium, and their order, may be quite different, or they may vanish.", "The magnetic order is undecided, since the lowest states are too close to rank with confidence.", "The gap depends on the order: in r²SCAN+rVV10 and on the same k-points, another state, with opposed spins and no net moment, has a gap that is 0.08 eV wider."]}, "run_times": {"this_property": ["r²SCAN+rVV10 single point with electric field gradients (9 atoms, 144 k-points, spin-polarised): 14 s on 16 vCPUs (AMD EPYC).", "r²SCAN+rVV10 single point (9 atoms, 144 k-points, spin-polarised): 14 s on 16 vCPUs (AMD EPYC).", "Together these used 7.5 vCPU-minutes."]}}